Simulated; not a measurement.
{"formula": "RbTlCdF4", "space_group": "I4mm", "property": "relaxed structure and formation energy", "method": {"name": "r²SCAN", "program": "our DFT code", "known_error": "On oxides and halides in our tests, it missed measured formation enthalpies by 0.07 eV per atom and volumes by 1% on average. Its competing phases and elements may have used any of our builds. Put on one zero, their energies agreed within 0.13 meV per atom in nine of ten, but about one magnetic run in fifty ended in another state."}, "notes": ["A learned potential took the relaxation's first steps, and DFT finished it. No distortion of lower symmetry was looked for, except any that an order of spins or orbitals brings, so the crystal may be unstable against one.", "The values with spin–orbit coupling rest on a further run, with no atom moved. All the others leave it out. In our tests on six compounds, our DFT code and VASP differed by 0.01 eV per atom on average in the coupling's effect on the formation energy.", "The hull is built from a list of measured and predicted phases of these elements, in the same method. Most of those were relaxed by a learned potential and then loosely by DFT, which in a few left the potential's cell as it was.", "Without spin–orbit coupling, which lowers free atoms of Tl, Pb, Bi and Po, the cohesive energy is too high.", "A label such as F1 counts that element's sites, in the structure's order.", "The formation energy is relative to bcc Rb, hcp Tl, hcp Cd and F₂ molecules.", "Our list of phases has no other structure of this formula, so none was compared.", "Without spin–orbit coupling, the gap in r²SCAN of a halide of Tl or Pb is typically about 10% too narrow."], "structure": {"cell": {"a": 4.401, "c": 13.79}, "sites": [["Rb", "2a", 0, 0, 0], ["Tl", "2a", 0, 0, 0.294], ["Cd", "2a", 0, 0, 0.645], ["F", "2a", 0, 0, 0.4823], ["F", "2a", 0, 0, 0.8048], ["F", "4b", 0, 0.5, 0.1418]], "relaxed_in": "r²SCAN", "before_relaxation": {"source": "a calculated one from the Alexandria database", "space_group": "I4mm", "cell": {"a": 4.495, "c": 13.986}, "sites": [["Rb", "2a", 0, 0, 0], ["Tl", "2a", 0, 0, 0.2952], ["Cd", "2a", 0, 0, 0.6451], ["F", "2a", 0, 0, 0.4818], ["F", "2a", 0, 0, 0.8053], ["F", "4b", 0, 0.5, 0.1416]]}}, "values": {"formation_energy_eV_per_atom": -2.445, "energy_above_hull_meV_per_atom": 29, "cohesive_energy_eV_per_atom": 3.5, "band_gap_eV": 4.38, "gap_is_direct": false, "least_direct_gap_eV": 4.53, "density_g_per_cm3": 5.95, "volume_Å3_per_atom": 19.08, "magnetic_order": "none", "formation_energy_with_spin_orbit_eV_per_atom": -2.416, "band_gap_with_spin_orbit_eV": 4.28, "least_direct_gap_with_spin_orbit_eV": 4.28, "dimensions_of_bonding": 3, "is_polar": true, "nearest_neighbours_Å": {"Cd–F": 2.2, "Tl–F": 2.6, "Rb–F": 2.69}, "neighbours": {"Rb": "9 F (1 at 2.69, 4 at 2.94 and 4 at 3.12 Å)", "Tl": "9 F (1 at 2.60, 4 at 3.04 and 4 at 3.12 Å)", "Cd": "6 F (5 at 2.20 and 1 at 2.24 Å) [CdF₆ octahedron]", "F1": "1 Cd at 2.24 Å, 1 Tl at 2.60 Å (Cd–F–Tl 180°) and 4 Rb at 3.12 Å", "F2": "1 Cd at 2.20 Å and 1 Rb at 2.69 Å", "F3": "2 Cd at 2.20 Å (178° apart), 2 Rb at 2.94 Å and 2 Tl at 3.04 Å"}, "shortest_distances_of_other_pairs_Å": {"Rb–Cd": 3.7, "Tl–Cd": 3.73}, "lowest_mixture_of_other_formulas": [{"formula": "RbCdF3", "space_group": "Pm-3m", "share_of_atoms": 0.714, "formation_energy_eV_per_atom": -2.712, "structure_is_from": "the Materials Project"}, {"formula": "TlF", "space_group": "Pbcm", "share_of_atoms": 0.286, "formation_energy_eV_per_atom": -1.882, "structure_is_from": "the Materials Project"}], "energy_above_that_mixture_meV_per_atom": 29}, "notes_on_the_results": {"notes": ["Through its 9 F, Tl shares faces with 4 Tl and 4 Cd, and corners with 4 Tl and 1 Cd. Through its 6 F, Cd shares faces with 4 Tl, and corners with 1 Tl and 4 Cd (Cd–F–Cd 178°). That count leaves out Rb.", "No moments survive from a start with parallel spins.", "The band gap is indirect, from a point near k = (0.5, 0, 0.09) to the zone-boundary point k = (0, 0, 1). The least direct gap lies at the zone-boundary point k = (0.5, 0, 0.5). Here k is in the reciprocal axes of the conventional cell."]}, "run_times": {"relaxation_and_ground_state": ["The learned potential PET-MAD, first guess at the structure, which DFT may not use (7 atoms): 11 s on 4 vCPUs (AMD EPYC).", "Our DFT code, r²SCAN single point, 3 runs (7 atoms): from 6 s (75 k-points) to 13 s (288 k-points) on 4 vCPUs (Intel Xeon), summing to 31 s.", "Our DFT code, r²SCAN relaxation (7 atoms, 75 k-points, 5 steps): 12 s on 4 vCPUs (Intel Xeon).", "Our DFT code, r²SCAN single point with band energies, 2 runs (7 atoms, 75 k-points): 8 s (bands at 20 k-points) and 14 s (bands at 54 k-points) on 4 vCPUs (Intel Xeon).", "Our DFT code, r²SCAN+SOC single point with band energies (7 atoms, 75 k-points, bands at 10 k-points): 12 s on 4 vCPUs (Intel Xeon).", "Together these used 5.9 vCPU-minutes."]}}